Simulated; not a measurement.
{"formula": "YWN3", "space_group": "C2/c", "property": "point defect", "of": {"defect": "Y on W's site"}, "method": {"name": "HSE06 supercell at one k-point, with the atoms held where r²SCAN left them after a search in PBEsol, and corrected for its size", "program": "VASP 6.6.1, with our DFT code for the band gap and the permittivities, and pydefect 0.10.1 for the correction", "known_error": "This sort of defect wasn't checked systematically, but donors' levels deeper than 0.1 eV were 0.3 eV from measured ones on average, and anion vacancies' 0.5 eV."}, "notes": ["Charges from +3 to −3 were calculated, in a supercell of 60 atoms whose images lie 9.5 Å apart. There, at one mean-value k-point, away from Γ, VASP relaxed 29 defect structures with PBEsol, and then, with r²SCAN, the best at each charge that the defect held. A relaxation stops, often at its first step in the second functional, once it is predicted to gain under 4 meV more in the first or 8 meV in the second, and that gain is counted. One that runs out of steps may have up to 50 meV left. The size correction (after Kumagai and Oba) uses a static permittivity of 13.3 to 17.0 by axis.", "This Y has no valence electron left to give once the defect's charge is −3, so at +1 and +3 the further holes are on the host's atoms. Only the nearest neighbours are listed, so longer bonds may be left out.", "The remaining notes are on the crystal's structure and ground state.", "The gap in r²SCAN is typically 20 to 30% too narrow, by our tests."], "caution": "Some of these results are doubtful; see the notes after them.", "structure": {"cell": {"a": 10.997, "b": 9.484, "c": 6.237, "beta": 111.24}, "sites": [["Y", "4e", 0, 0.0893, 0.25], ["Y", "4e", 0, 0.7059, 0.25], ["W", "8f", 0.2091, 0.4093, 0.2321], ["N", "8f", 0.1112, 0.1097, 0.6535], ["N", "8f", 0.133, 0.2417, 0.154], ["N", "8f", 0.143, 0.5011, 0.4436]], "relaxed_in": "r²SCAN", "starting_structure": "a calculated one from the Materials Project"}, "values": {"host_band_gap_eV": 3.38, "stable_charges": [3, 2, 1, -3], "transition_levels": [{"charges": "+3/+2", "above_valence_band_eV": 0.62, "below_conduction_band_eV": 2.75}, {"charges": "+2/+1", "above_valence_band_eV": 1.8, "below_conduction_band_eV": 1.58}, {"charges": "+1/-3", "above_valence_band_eV": 2.05, "below_conduction_band_eV": 1.32}]}, "ground_state": {"method": "r²SCAN", "program": "our DFT code", "energy_above_hull_meV_per_atom": 14, "magnetic_order": "none"}, "notes_on_the_results": {"notes": ["VASP then ran HSE06 on seven of the defect's structures and on the perfect cell, with the atoms held. Those are the states that were stable in r²SCAN or might become so, and the hybrid hasn't tested any other charge. The valence-band top is the perfect cell's highest level, moved by r²SCAN's step from its k-point to the true top, and the gap of 3.4 eV is HSE06's by our DFT code. These values leave out spin–orbit coupling, which narrows the ground state's gap by 0.02 eV.", "As the Fermi level rises through the gap, the defect's charge goes from +3 to +2, then +1, then −3. (+3/+2) lies 0.62 eV above the valence-band top and 2.75 eV below the conduction-band bottom. (+2/+1) lies 1.80 eV above the valence-band top and 1.58 eV below the conduction-band bottom. (+1/−3) lies 2.05 eV above the valence-band top and 1.32 eV below the conduction-band bottom. It takes more than one electron at once (negative U), and there the charge 0 lies 0.36 eV higher, −1 lies 1.12 eV higher and −2 lies 0.19 eV higher.", "Counting from the valence-band top, the study from r²SCAN's energies, in the same gap, has (+3/+2) at 0.61 eV; (+2/+1) at 1.74 eV; (+1/−3) at 1.99 eV.", "At a charge of −3, it has 4 N at 2.10 to 2.24 Å, where W had 4 N at 1.78 to 1.93 Å. At a charge of +1, it has 5 N at 2.15 to 2.43 Å, where W had 4 N at 1.78 to 1.93 Å, and lies 0.7 Å off the site, and one N atom has moved 1.4 Å off its site, and two N have formed a bond of 1.23 Å. At a charge of +2, with one unpaired electron and 73% of the atoms' spin on two N, it has 5 N at 2.13 to 2.51 Å, where W had 4 N at 1.78 to 1.93 Å, and lies 0.9 Å off the site, and one N atom has moved 1.4 Å off its site, and two N have formed a bond of 1.19 Å. At a charge of +3, it has 4 N at 2.13 to 2.47 Å, where W had 4 N at 1.78 to 1.93 Å (of which 1 N is now 2.79 Å away), and lies 1.2 Å off the site, and one N atom has moved 1.4 Å off its site, and two N have formed a bond of 1.13 Å.", "At a charge of +2, HSE06 leaves a force of 2.0 eV/Å, net of any in the perfect cell, on an atom, so that state might gain up to some tenths of an eV by relaxing.", "HSE06 often makes so wide a gap too narrow, by a few tenths of an eV or, in the widest, by over 2 eV, so levels may lie further from one edge or both than is given, and one just inside the true gap may be missed.", "The remaining notes are on the crystal's structure and ground state.", "The crystal lies 14 meV per atom above another structure of this formula, one from our own calculations in space group Pnma."]}, "run_times": {"this_property": ["Our DFT code, r²SCAN single point (20 atoms, 36 k-points): 11 s on 4 vCPUs (Intel Xeon 6975P-C).", "Our DFT code, HSE06 single point with band energies (20 atoms, 36 k-points, bands at 7 k-points): 3.3 min on 16 vCPUs (AMD EPYC).", "Our DFT code, r²SCAN single point with band energies (20 atoms, 75 k-points, bands at 4 k-points): 19 s on 4 vCPUs (Intel Xeon Platinum 8488C).", "Our DFT code, r²SCAN DFPT Γ-point phonons, permittivity and Born charges with their ground state (20 atoms, 48 k-points, further k-points of its own for the field's response): 5 s on one H100 GPU.", "pydefect, finite-size charge corrections, 38 runs: 2 to 4 s each on 4 vCPUs, summing to 98 s.", "Its runs, timed or not, include those on the perfect crystal, and the semilocal search for the defect's structures."]}}